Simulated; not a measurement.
{"formula": "ZrO2", "space_group": "P2_1/c", "property": "point defect", "of": {"defect": "Sb on Zr's site"}, "method": {"name": "DD-RSH-CAM supercell at one k-point, with the atoms relaxed from where r²SCAN left them after a search in PBEsol, and corrected for its size, with r²SCAN's changes of energy in a larger supercell of 144 atoms", "program": "Our DFT code for the hybrid's energies, with VASP 6.6.1 for the search and the defect's orbitals, our DFT code for the band gap and the permittivities, and pydefect 0.10.1 for the correction", "known_error": "Seventeen donors' levels were 0.19 eV from measured ones on average, but the six deeper than 0.1 eV were 0.4 off and the worst 1.7; those tests had no larger supercell and no relaxation in the hybrid. This method failed a later check on impurities of many sorts, though it would have passed without the cases in Ge. It missed 6 of 24 measured levels, and we allowed at most a fifth. With each missed one put at a band edge, it was off by 19% of the gap on average, and a guess of mid-gap by 28%. That leaves out 82 more, which it hadn't settled or hadn't been run for. Of the 17 in hosts other than Ge it missed 3, and was off by 14%, against that guess's 25%. Those checks against measurement, and any on this hybrid's levels in the notes, took its energies from VASP, and weren't repeated with our DFT code's, which are used here."}, "notes": ["Charges from +1 to −1 were calculated, in a supercell of 72 atoms whose images lie 9.6 Å apart. There, at one mean-value k-point, away from Γ, VASP relaxed 22 defect structures with PBEsol, and then, with r²SCAN, the best at each charge that the defect held. A relaxation stops, often at its first step in the second functional, once it is predicted to gain under 4 meV more in the first or 8 meV in the second, and that gain is counted. One that runs out of steps may have up to 50 meV left. The size correction (after Kumagai and Oba) uses a static permittivity of 17 to 23 by axis.", "Only the nearest neighbours are listed, so longer bonds may be left out.", "The remaining notes are on the crystal's structure and ground state.", "The gap in r²SCAN is typically 20 to 30% too narrow, by our tests."], "values": {"host_band_gap_eV": 6.3, "stable_charges": [1, -1], "transition_levels": [{"charges": "+1/-1", "above_valence_band_eV": 3.88, "below_conduction_band_eV": 2.43}]}, "structure": {"cell": {"a": 5.154, "b": 5.225, "c": 5.332, "beta": 99.41}, "sites": [["Zr", "4e", 0.2239, 0.0422, 0.2903], ["O", "4e", 0.0503, 0.7427, 0.5222], ["O", "4e", 0.4313, 0.1674, 0.6551]], "relaxed_in": "r²SCAN", "starting_structure": "a measured one from the Crystallography Open Database"}, "ground_state": {"method": "r²SCAN", "program": "our DFT code", "energy_above_hull_meV_per_atom": 0, "magnetic_order": "none"}, "notes_on_the_results": {"notes": ["VASP then relaxed the perfect cell and three of the defect's structures in DD-RSH-CAM, on the same lattice. The perfect cell's atoms moved by up to 0.06 Å, which gained 0.16 eV, and the defect's structures were given the same moves beforehand. The valence-band top is the perfect cell's highest level, moved by r²SCAN's step from its k-point to the true top. The gap of 6.30 eV is DD-RSH-CAM's by our DFT code on r²SCAN's structure, plus the 0.14 eV by which relaxing widened it at the cell's k-point. DD-RSH-CAM's share of exact exchange falls from 100% at short range to 21% at long range, which is the inverse of the crystal's electronic permittivity, and is half way between at 0.3 Å. Where a band edge is made of d levels whose shell isn't full, DD-RSH-CAM's gap can be far too wide: by 1 to 3 eV in the monoxides from MnO to NiO (Liu et al., 2020, J. Phys.: Condens. Matter 32, 015502). In our tests it is 0.7 eV too wide in TiO₂, whose shell is empty, and in LiCoO₂, whose cobalt has no moment, it is 6.5 eV where HSE06 gives 4.2. Our DFT code then relaxed each of VASP's DD-RSH-CAM supercells further, with its own PAW files, starting from VASP's spins, and sought no other spin. The hybrid's structures, energies and forces, the potentials for its size corrections and the perfect cell's moves, gain and levels are all our DFT code's. VASP's runs give only the shapes and heights of the defect's orbitals, which decide whether a state counts, and the atoms' shares of the spin.", "With r²SCAN, VASP also relaxed the states that are stable or nearly so in a larger supercell, of 144 atoms whose images lie 12.5 Å apart, and corrected them likewise. That changed their energies by 0.00 eV at +1, −0.01 eV at 0 and −0.03 eV at −1. DD-RSH-CAM wasn't run in that cell, and its energies at those charges are given the same changes.", "As the Fermi level rises through the gap, the defect's charge goes from +1 to −1. (+1/−1) lies 3.88 eV above the valence-band top and 2.43 eV below the conduction-band bottom. It takes more than one electron at once (negative U), and there the charge 0 lies 0.46 eV higher.", "Counting from the valence-band top, the study from r²SCAN's energies, in HSE06's gap of 5.2 eV, has (+1/−1) at 3.17 eV. That puts (+1/−1) 2.04 eV below HSE06's conduction-band bottom.", "At a charge of +1, it has 6 O at 1.94 to 2.11 Å, where Zr had 7 O at 2.05 to 2.29 Å (of which 1 O is now 2.78 Å away). At a charge of −1, it has 3 O at 2.02 Å, where Zr had 7 O at 2.05 to 2.29 Å (of which 4 O are now 2.48 to 2.65 Å away).", "The following capture's numbers are only for information, and aren't settled, since one of its two states isn't counted as stable. At a charge of −1 the defect can capture a hole from the valence-band top, which frees 3.42 eV. The atoms then move, by 2.4 amu^½ Å in mass-weighted distance, and give 1.19 eV to phonons, so the emission peaks at 2.23 eV. Of that relaxation, 0.32 eV is the correction for the cell's size, mostly for the ions' polarisation beyond it. The motion and its forces are only those within the cell. By the forces that set off that motion, the phonons' mean energy is 63 meV, and so the Huang–Rhys factor is 19. That makes the band 0.64 eV wide at half its height in the cold, and 0.70 eV at 300 K. The two states' parabolas cross 1.0 eV up, which is the classical barrier to capture without light. Any error in DD-RSH-CAM's gap passes into these energies. This capture is at the level (0/−1), 3.42 eV above the valence-band top and 2.88 eV below the conduction-band bottom. That isn't among the levels above, since the state at a charge of 0 misses being stable by 0.46 eV where it comes nearest. In that state, with one unpaired electron and 37% of the atoms' spin on one Sb, it has 6 O at 1.99 to 2.33 Å, where Zr had 7 O at 2.05 to 2.29 Å (of which 1 O is now 2.60 Å away).", "The functionals r²SCAN, HSE06 and DD-RSH-CAM agree that this defect can turn positive (a donor level) or negative (an acceptor level), and that it is stable at a charge of +1 and −1. A level counts here however deep it is, and needn't dope the crystal. The one level that can be compared is (+1/−1): r²SCAN, HSE06 and DD-RSH-CAM put it 61%, 60% and 62% of the way up their gaps, and differ by 2% of the gap. These results aren't independent: each hybrid starts from r²SCAN's structures and spins and tries no other charge, and r²SCAN takes HSE06's band edges."]}, "run_times": {"this_property": ["Our DFT code, r²SCAN DFPT permittivity and Born charges with their ground state (12 atoms, 72 k-points, further k-points of its own for the field's response): 9 s on 16 vCPUs (Intel Xeon).", "Our DFT code, RPA@r²SCAN dielectric matrix at one q-point with its ground state (12 atoms, 4 k-points, 1,272 empty bands, 150 eV screening cutoff): 15 s on 16 vCPUs (AMD EPYC).", "Our DFT code, DD-RSH-CAM single point (12 atoms, 40 k-points): 30 s on 16 vCPUs (Intel Xeon).", "Our DFT code, DD-RSH-CAM's screened stand-in single point with band energies (12 atoms, 40 k-points, bands at 5 k-points): 45 s on 16 vCPUs (AMD EPYC).", "Our DFT code, r²SCAN single point (12 atoms, 72 k-points): 8 s on 4 vCPUs (AMD EPYC).", "Our DFT code, HSE06 single point with band energies (12 atoms, 40 k-points, bands at 5 k-points): 29 s on 16 vCPUs (AMD EPYC).", "Our DFT code, r²SCAN single point with band energies (12 atoms, 126 k-points, bands at 4 k-points): 7 s on 4 vCPUs (AMD EPYC).", "Our DFT code, r²SCAN DFPT Γ-point phonons, permittivity and Born charges with their ground state (12 atoms, 72 k-points, further k-points of its own for the field's response): 28 s on 16 vCPUs (Intel Xeon).", "pydefect, finite-size charge corrections, 25 runs: 2 to 3 s each on 4 vCPUs (AMD EPYC), summing to 70 s.", "pydefect, finite-size charge corrections, 3 runs: 2 to 4 s each on 16 vCPUs (AMD EPYC), summing to 8 s.", "Our DFT code, DD-RSH-CAM single point of a supercell, 2 runs (72 atoms, 1 k-point): 3.3 min and 5.2 min (spin-polarised) on 16 vCPUs (Intel Xeon).", "Our DFT code, DD-RSH-CAM further relaxation of a supercell's atoms, 4 runs (72 atoms, 1 k-point): from 2.8 min (3 steps) to 13 min (spin-polarised, 4 steps) on 16 vCPUs (Intel Xeon), summing to 24 min.", "Its runs, timed or not, include those on the perfect crystal, and the semilocal search for the defect's structures."]}}